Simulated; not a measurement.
{"formula": "Zr2TiNbN", "space_group": "P4/mmm", "property": "plasma frequency and Fermi velocity", "method": {"name": "r²SCAN", "program": "The DFT code and BoltzTraP2 26.3.1", "known_error": "In our tests on 28 metals, its plasma frequencies missed the measured ones by 13% in the median and were mostly too high, most of all in the magnets Fe and FeSn, at 1.7 and 2.6 times the measured."}, "notes": ["BoltzTraP2 interpolated the bands from 231 irreducible k-points. The sums over the Fermi surface are at 300 K, without spin–orbit coupling. The plasma frequency is Drude's, unscreened. All electrons are taken to have one mean free path λ, which isn't calculated. Correlations that make electrons heavier are left out."], "values": {"plasma_frequency_eV": 4.36, "rms_fermi_velocity_1e5_m_per_s": 4.54, "resistivity_times_mean_free_path_1e-16_ohm_m2": 12.2, "lowest_plasma_frequency_eV": 4.26, "highest_plasma_frequency_eV": 4.41, "resistivity_times_mean_free_path_along_best_axis_1e-16_ohm_m2": 11.8, "resistivity_times_mean_free_path_along_worst_axis_1e-16_ohm_m2": 13.0}, "structure": {"cell": {"a": 4.58, "c": 4.029}, "sites": [["Zr", "2e", 0, 0.5, 0.5], ["Ti", "1a", 0, 0, 0], ["Nb", "1c", 0.5, 0.5, 0], ["N", "1b", 0, 0, 0.5]], "relaxed_in": "r²SCAN", "starting_structure": "a calculated one from the Alexandria database"}, "ground_state": {"method": "r²SCAN", "program": "dft", "energy_above_hull_meV_per_atom": 77, "magnetic_order": "none"}, "notes_on_the_results": {"notes": ["The plasma frequency is 4.41 eV in the ab plane and 4.26 along c, with a root mean square of 4.36. On their own k-mesh, these sums have 0.60 states per eV and atom at the Fermi level.", "The resistivity times λ is 11.8 × 10⁻¹⁶ Ω m² in the ab plane and 13.0 along c, with a harmonic mean of 12.2."]}, "run_times": {"this_property": ["r²SCAN single point with band energies, 3 runs (5 atoms, 500 k-points): from 13 s (bands at 320 k-points) to 16 s (bands at 231 k-points) on 4 vCPUs (Intel Xeon), summing to 44 s.", "BoltzTraP2, band interpolation and Boltzmann transport, 2 runs (5 atoms, 5 bands): 5 s (90 irreducible k-points) and 5 s (231 irreducible k-points) on 4 vCPUs (AMD EPYC).", "Together these used 3.6 vCPU-minutes."]}}